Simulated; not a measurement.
{"formula": "Zr2Au3", "space_group": "P4/nmm", "property": "Bader charges", "method": {"name": "r²SCAN, with Bader's analysis of the density", "program": "our DFT code", "known_error": "In our tests on over 100 crystals, our DFT code's and VASP's mean charges of an element differed by 0.01 e in the median, and by about 0.3 e at most, in perchlorates, where our DFT code's match a calculation with all the electrons."}, "notes": ["Sites are numbered by element in the order of the structure's list, and are given only where an element's atoms differ by 0.05 e or more.", "A Bader charge is not an oxidation state: in a salt it's usually smaller, and in an alloy it also counts how the atoms share the space.", "Our own script averages the atoms' charges, and gives any maximum of the density on a bond between two like atoms of a non-metal or metalloid to those atoms.", "Electrons between the atoms, as in an electride, count as an atom's unless the density has a maximum there.", "The values leave out spin–orbit coupling."], "caution": "The crystal's structure or ground state is in some doubt; see the notes after the results.", "values": {"mean_charges_e": {"Zr": 1.47, "Au": -0.95}, "charges_of_unlike_sites_e": {"Zr1": 1.16, "Zr2": 1.79, "Au1": -0.93, "Au2": -0.88, "Au3": -1.05}, "mean_basin_volumes_Å3": {"Zr": 15.0, "Au": 21.8}, "electrons_outside_the_atoms_per_formula_unit": 0.09}, "structure": {"origin_choice": 2, "cell": {"a": 3.56, "c": 15.168}, "sites": [["Zr", "2c", 0.25, 0.25, 0.0629], ["Zr", "2c", 0.25, 0.25, 0.6464], ["Au", "2c", 0.25, 0.25, 0.258], ["Au", "2c", 0.25, 0.25, 0.4526], ["Au", "2c", 0.25, 0.25, 0.8432]], "relaxed_in": "r²SCAN", "starting_structure": "a calculated one, made by putting other elements into a structure from the Materials Project or the Crystallography Open Database and relaxing it with the learned potential PET-OMat"}, "ground_state": {"method": "r²SCAN", "program": "our DFT code", "energy_above_hull_meV_per_atom": 20, "magnetic_order": "ferromagnetic", "kind_of_order_is_decided_in_this_method": false}, "notes_on_the_results": {"notes": ["The density has maxima away from the nuclei, whose 0.09 electrons per formula unit belong to no atom.", "The remaining notes are on the crystal's structure and ground state.", "The magnetic order is undecided, since the lowest states are too close to rank with confidence. DFT often gives a metal weak moments that the real one lacks, so this one's may not be real."]}, "run_times": {"this_property": ["Our DFT code, r²SCAN single point with Bader charges (10 atoms, 484 k-points, spin-polarised): 28 s on 16 vCPUs (AMD EPYC)."]}}